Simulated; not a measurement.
{"formula": "Ta4NbSn2", "space_group": "R-3m", "property": "Mössbauer parameters", "of": {"nucleus": "119Sn"}, "method": {"name": "r²SCAN", "program": "dft", "known_error": "In our tests its isomer shifts missed 27 measured ones by 0.12 mm/s on average, and its splittings were typically a quarter off, and too large for tin(II)."}, "notes": ["The parameters are for atoms at rest. Velocities are for the γ ray of 23.87 keV. The splitting has the sign of eQVzz, for the excited level's tabulated quadrupole moment Q of −132 mb (Stone, IAEA, INDC(NDS)-0833, 2021).", "The isomer shift is against CaSnO₃ or SnO₂, from the density at the nucleus by a straight line that is fitted to the measured shifts of 27 sites. How well it ranks similar crystals hasn't been tested.", "Spin–orbit coupling is left out, which can move the gradients at and beside Ta and Sn. In our tests it moved some heavy elements' by next to nothing, and Bi's in Bi₂Se₃ by over half."], "structure": {"cell": {"a": 4.769, "c": 20.075}, "sites": [["Ta", "6c", 0, 0, 0.1352], ["Ta", "6c", 0, 0, 0.4301], ["Nb", "3a", 0, 0, 0], ["Sn", "6c", 0, 0, 0.2782]], "relaxed_in": "r²SCAN", "starting_structure": "a calculated one from the Alexandria database"}, "values": {"sites": {"Sn": {"isomer_shift_mm_per_s": 1.45, "quadrupole_splitting_mm_per_s": -0.13, "Vzz_1e21_V_per_m2": 1.51, "asymmetry": 0, "Vzz_axis": "along c (towards a neighbouring Ta)"}}}, "ground_state": {"method": "r²SCAN", "program": "dft", "energy_above_hull_meV_per_atom": 87, "magnetic_order": "none"}, "notes_on_the_results": {"notes": ["By Löwdin's projections, Sn's valence shell holds 1.25 s and 3.00 p electrons, of which the p orbital along the axis of Vzz holds 0.99 electrons, and the two across it 1.00 each on average. These counts move charge from anions to cations, so they compare only between sites with like neighbours, and to about 0.03 electron. In our tests an imbalance of under 0.2 electron followed the gradient poorly. In a few test crystals an s electron was worth about +3.6 mm/s of shift, and a p electron −0.4."]}, "run_times": {"this_property": ["r²SCAN single point with electric field gradients (7 atoms, 3,136 k-points): 13 s on 16 vCPUs (AMD EPYC).", "r²SCAN single point with electric field gradients (7 atoms, 1,568 k-points): 20 s on 4 vCPUs (AMD EPYC).", "r²SCAN single point (7 atoms, 864 k-points): 19 s on 4 vCPUs (AMD EPYC).", "Together these used 6.1 vCPU-minutes."]}}